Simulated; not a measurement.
{"step": "SiI2N(CH3)2* → SiIN(CH3)2* + I*", "face": "HfSi(210)", "about": "Part of a network of reactions for the thermal atomic layer deposition of HfSi on itself. The slab was cut from the crystal at rev-vdW-DF2's lattice (a = 6.878, b = 3.778, c = 5.234 Å), and is 6.0 Å thick, with its lowest 42% of atoms held and Si outermost. In rev-vdW-DF2 it had the lowest surface energy of 39 endings of 9 low-index faces that aren't polar, each in its smallest cell, at chemical potentials midway between those of the film's equilibria with its two neighbouring solids. In rev-vdW-DF2's tests of this slab with Cl, CO and an adatom, a finer k-mesh than the energies' moved an energy of adsorption by up to 0.004 eV (0.2%), a wider cell (where the site was the same) by 0.009 eV (0.5%), and more held layers by 0.07 eV (4.1%), where the percentages are of those energies' mean size.", "method": "Plane-wave PAW DFT in our DFT code. rev-vdW-DF2 made the structures and vibrations, from starts that learned potentials proposed, and r²SCAN+rVV10, optB88-vdW and RPBE are single points on those structures. optB88-vdW is close kin to rev-vdW-DF2, so their agreement shows little, and RPBE has no dispersion, so it binds large fragments too weakly. A star marks what is adsorbed. Each fragment is alone in its cell on a clean face, where a film that grows is crowded and rough. Energies are electronic, with no zero-point energy unless they say so. The slab is Hf24Si24, with its lowest 20 atoms held, in a cell of 1.07 nm² by 25 Å, with a dipole correction. Its k-mesh is 2×2 shifted for structures and 3×3 for energies, which are extrapolated from a Gaussian smearing of 0.2 eV. Each energy had a search for lower electronic states. rev-vdW-DF2's also tested for a magnet, and the other methods have spin only where it found one. Wavenumbers are with the slab held still, so by the reduced mass the stretch of a bond to one of its atoms is too low, by up to about half where that atom is much the lighter. Reactants and products are each at their lowest found, and apart, from runs that aren't among those timed here. Atoms count as bonded within 1.22 times the sum of their covalent radii plus 0.1 Å, and hollows of different stacking aren't told apart.", "search": "The learned potential PET-MAD began 18 scans and 40 guesses with the bonds half made, and refined the lowest, which it also tried at 24 other places. Another learned potential climbed from 32 copies of the lowest tops. DFT tried 2 of the lowest paths, and a lower one may exist. Moves between sites and conformers are taken to be faster than the step. One calculator jumped between all these structures, which is the likely cause of any warning on its trajectory's energy.", "known_errors": ["Against 15 barriers of small molecules on Ru, Rh, Ir and NiAl, derived from measurements (three are those of functionals that match molecular beams, one of them RPBE), the mean absolute error was 0.41 eV (46% of the mean size) in rev-vdW-DF2, 0.50 (55%) in r²SCAN+rVV10, 0.35 (39%) in optB88-vdW and 0.16 (18%) in RPBE. On average rev-vdW-DF2 put the 7 from the gas 0.56 eV (77%) too low, the 5 splittings on the surface 0.29 eV (31%) too low and the 3 recombinations 0.28 eV (22%) too high. In rev-vdW-DF2, 29 differences between them of over 0.2 eV (0.87 on average) were 58% off, and 86% had the right sign. So rev-vdW-DF2 missed our pass mark (0.2 eV and 25%, with differences under 50% off and 85% right in sign). RPBE met it. Trends between faces are barely tested. No measured case had a halogen, a precursor or a large ligand, or was on Mo or a silicide.", "A random 162 steps were searched again on PET-MAD alone, about three times as hard and from another seed. In rev-vdW-DF2 its top was over 0.1 eV lower (about 14% of a typical barrier) in 24, and that much higher in 11. Only 10 of the lower ones were converged saddles that lead to the products, and those were at most 0.5 eV lower.", "As a test of the program alone, VASP made r²SCAN+rVV10 single points on the same structures for 1099 steps of smaller fragments without spin. Its barriers differed from our DFT code's by a mean 0.004 eV (0.6% of their mean size), and by at most 0.03."], "outcome": "On the lowest proposed path DFT found no saddle, and its start relaxed straight to the products. The top is no stationary point: DFT relaxed it with its reacting coordinates held where PET-MAD's path was highest, and with springs on any other bond within the adsorbate that was about to part.", "top_above_the_reactants_eV": {"rev-vdW-DF2": 0.11, "r²SCAN+rVV10": 0.13, "optB88-vdW": 0.09, "RPBE": 0.07, "range": "0.06 eV, of values near zero (0.04 eV without RPBE)"}, "reaction_energy_eV": {"rev-vdW-DF2": -0.41, "r²SCAN+rVV10": -0.42, "optB88-vdW": -0.39, "RPBE": -0.27, "range": "0.15 eV, 40% of their mean size (0.03 eV without RPBE)", "signs": "agree"}, "rates": {"about": "By transition-state theory, at kT/h over the highest in free energy of the top and the two sides, with no tunnelling, diffusion or count of equivalent paths. Where two fragments meet, a constant is per site, and is to be multiplied by both coverages. The adsorbate's atoms vibrate harmonically on a rigid slab, with imaginary modes and those under 50 cm⁻¹ raised to that, which understates the entropy of what is loosely bound.", "°C": [200, 300, 400], "forward": {"rev-vdW-DF2_zero_point_change_to_the_top_eV": 0.0, "rev-vdW-DF2_prefactor_over_the_top_at_300_°C_per_s": "4.1e+12", "log10_rate_constant_per_s": {"rev-vdW-DF2": [11.5, 11.7, 11.8], "r²SCAN+rVV10": [11.3, 11.5, 11.7], "optB88-vdW": [11.6, 11.8, 12.0], "RPBE": [11.8, 12.0, 12.1], "range": [0.5, 0.5, 0.4], "range_without_RPBE": [0.3, 0.3, 0.3]}}, "backward": {"rev-vdW-DF2_zero_point_change_to_the_top_eV": -0.02, "rev-vdW-DF2_prefactor_over_the_top_at_300_°C_per_s": "2.7e+13", "log10_rate_constant_per_s": {"rev-vdW-DF2": [8.2, 9.1, 9.8], "r²SCAN+rVV10": [7.8, 8.8, 9.6], "optB88-vdW": [8.5, 9.4, 10.0], "RPBE": [10.0, 10.7, 11.1], "range": [2.2, 1.9, 1.5], "range_without_RPBE": [0.7, 0.6, 0.4]}}}, "in_rev-vdW-DF2": {"apart": {"SiI2N(CH3)2*": "Si to 1 Hf; I to 1 Hf (×2)", "SiIN(CH3)2*": "N to 1 Hf; Si to 2 Hf and 1 Si; I to 1 Hf", "I*": "I to 1 Hf"}, "along_the_path": {"top": {"eV_against_the_top_on_the_structures_mesh": 0.0, "parting_Si10–I12_Å": 2.8, "bonded": "Si to 1 Hf; I to 1 Hf (×2)"}, "after": {"eV_against_the_top_on_the_structures_mesh": -0.64, "parting_Si10–I12_Å": 4.52, "bonded": "N to 1 Hf; Si to 2 Hf and 1 Si; I to 1 Hf (×2)"}}, "at_the_top": {"bonds_to_the_slab_Å": {"Si10–Hf(s)": [2.62], "I11–Hf(s)": [2.92], "I12–Hf(s)": [2.93]}, "own_bonds_Å": {"C1–N5": 1.46, "N5–C6": 1.45, "N5–Si10": 1.72, "Si10–I11": 3.0, "Si10–I12": 2.8}, "bader_charge_e": -0.71, "bader_charges_e": {"C1": 0.33, "N5": -1.46, "C6": 0.35, "Si10": 0.98, "I11": -0.5, "I12": -0.47}, "work_function_eV": {"clean": 4.4, "with_it": 4.27}, "d_band_centre_of_the_bonded_atoms_when_clean_eV": 1.4, "largest_move_of_a_slab_atom_Å": 0.19, "wavenumbers_cm-1": "15i 32 39 42 55 68 71 98 100 121 129 136 189 218 277 308 376 652 964 1050 1068 1118 1149 1265 1394 1415 1420 1430 1442 1464 2882 2888 2926 2933 2990 3032", "structure_Å": "C1 0.00 0.00 3.46; H2 1.05 0.33 3.38; H3 -0.62 0.67 2.84; H4 -0.32 0.12 4.51; N5 -0.13 -1.39 3.02; C6 0.65 -2.32 3.81; H7 1.72 -2.02 3.78; H8 0.57 -3.34 3.41; H9 0.33 -2.33 4.87; Si10 -1.22 -1.76 1.74; I11 -3.77 -0.45 2.62; I12 -2.21 -4.25 2.59; Hf(s) -1.10 -1.43 -0.86; Hf(s) -4.13 -0.03 -0.25; Hf(s) -1.76 -4.66 -0.28"}}, "notes": ["Another path has a saddle in rev-vdW-DF2, at +0.71 eV from this top."], "run_times": ["a search for a fragment's poses with the learned potential PET-MAD (60 atoms): 429 s on 16 vCPUs (AMD EPYC).", "a search for a step's saddles with the learned potential PET-MAD (60 atoms): 554 s on 16 vCPUs (Intel Xeon).", "rev-vdW-DF2 search for a saddle and its ends in our DFT code, with the learned potential PET-MAD choosing the steps, 2 runs (60 atoms): 1,498 to 1,778 s each on 16 vCPUs (Intel Xeon).", "rev-vdW-DF2 relaxation of a slab in our DFT code (48 atoms): 69 s on 16 vCPUs (Intel Xeon).", "rev-vdW-DF2 single point on a slab in our DFT code, with a search for lower electronic states, 3 runs (48 to 60 atoms): 46 to 207 s each on 16 vCPUs (AMD EPYC).", "r²SCAN+rVV10 single point on a slab in our DFT code, with a search for lower electronic states, 2 runs (48 to 60 atoms): 94 to 129 s each on 16 vCPUs (AMD EPYC).", "optB88-vdW single point on a slab in our DFT code, with a search for lower electronic states, 2 runs (48 to 60 atoms): 55 to 93 s each on 16 vCPUs (AMD EPYC, Intel Xeon).", "RPBE single point on a slab in our DFT code, with a search for lower electronic states, 2 runs (48 to 60 atoms): 33 to 39 s each on 16 vCPUs (AMD EPYC).", "searches for saddles and their ends with a learned potential, and not DFT (60 atoms): 26 s on one shared H100.", "rev-vdW-DF2 force constants of an adsorbate by finite differences in our DFT code, 2 runs (60 atoms): 496 to 653 s each on 16 vCPUs (AMD EPYC, Intel Xeon)."]}